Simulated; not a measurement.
{"formula": "SnSiO3", "space_group": "R-3", "property": "one free layer's structure and bands, and the energy to peel it off the crystal", "method": {"name": "r²SCAN+rVV10, with HSE06 for the gap that is marked so", "program": "dft", "known_error": "In our tests its exfoliation energies lay within the wide scatter of measurements for three crystals and 35% under the one measurement for a fourth, the gaps of 11 monolayers were on average a fifth narrower than tunnelling spectra give on a substrate (which itself narrows them), and the ionisation energies of three dichalcogenides were within 0.15 eV of the usual values on a substrate, so that with the narrow gaps their affinities came out 0.4 to 0.6 eV too large, while wide-gap BN's ionisation energy was 1.5 eV too small. Those tests were all without HSE06."}, "notes": ["The layer's other figures leave out spin–orbit coupling.", "The layer was relaxed with about 14 Å of vacuum between its images, keeping its symmetry, and wasn't tested for distortions or unstable vibrations. Its cell is converged to about 0.3% by its stress, with any steps made between relaxations in fixed cells.", "The space group and the ground state are the bulk crystal's, as are the sizes of the errors in the later notes, though their warnings about the method hold for the layer too.", "The remaining notes are on the crystal's structure and ground state.", "The gap in r²SCAN+rVV10 is typically 20 to 30% too narrow, by our tests."], "caution": "Some of these results are doubtful; see the notes after them.", "values": {"exfoliation_energy_meV_per_Å2": 16.8, "exfoliation_energy_meV_per_atom": 32, "layer_band_gap_eV": 4.1, "layer_gap_is_direct": false, "layer_least_direct_gap_eV": 4.34, "layer_valence_top_at": "K", "layer_conduction_bottom_at": "M", "layer_band_gap_hse06_eV": 4.68, "layer_band_gap_with_spin_orbit_eV": 4.09, "layer_ionisation_energy_eV": 6.0, "layer_electron_affinity_eV": 1.9, "layer_magnetic_order": "none", "layer_thickness_between_outermost_nuclei_Å": 4.38, "layer_strain_when_freed_percent": 0.0, "layer_spacing_in_the_crystal_Å": 6.99, "shortest_contact_between_layers_Å": 3.76}, "structure": {"free_layer": {"layer_group_in_its_standard_setting": "p-31m", "cell": {"a": 4.69, "b": 4.69, "gamma": 120.0}, "columns": ["element", "x", "y", "height_Å"], "atoms": [["Sn", 0.0, 0.0, -2.19], ["Sn", 0.0, 0.0, 2.19], ["Si", 0.3333, 0.6667, 0.0], ["Si", 0.6667, 0.3333, 0.0], ["O", 0.0, 0.6289, -0.977], ["O", 0.3711, 0.3711, -0.977], ["O", 0.6289, 0.0, -0.977], ["O", 0.0, 0.3711, 0.977], ["O", 0.3711, 0.0, 0.977], ["O", 0.6289, 0.6289, 0.977]], "relaxed_in": "r²SCAN+rVV10"}, "bulk_crystal": {"cell": {"a": 4.69, "c": 20.961}, "sites": [["Sn", "6c", 0, 0, 0.1043], ["Si", "6c", 0, 0, 0.3333], ["O", "18f", 0.0003, 0.3714, 0.0466]], "relaxed_in": "r²SCAN+rVV10", "starting_structure": "a calculated one from the Open Quantum Materials Database"}}, "ground_state": {"method": "r²SCAN+rVV10", "program": "dft", "energy_above_hull_meV_per_atom": 50, "magnetic_order": "none"}, "notes_on_the_results": {"notes": ["Where the edges lie is less sure than the gap, since other valleys may come close.", "In HSE06, by the DFT code, at the same positions and without spin–orbit coupling, the layer's gap is 4.68 eV, indirect by 0.26 eV. The crystal's gap in HSE06 is 2.34 eV.", "In the DFT code's r²SCAN+rVV10, the layer's gap is 4.09 eV with spin–orbit coupling and 4.10 eV without.", "The shortest contact between the crystal's layers is Sn–Sn, which may be partly a chemical bond, unlike those in the van der Waals crystals of our tests.", "The remaining notes are on the crystal's structure and ground state.", "Another structure of this formula, one from the Materials Project in space group P2/c, lies 12 meV per atom below the crystal."]}, "run_times": {"this_property": ["r²SCAN+rVV10 single point, 5 runs (10 atoms): from 7 s (25 k-points, cell with vacuum) to 11 s (100 k-points) on 4 vCPUs (AMD EPYC), summing to 43 s.", "r²SCAN+rVV10 relaxation in a fixed cell, 2 runs (10 atoms, 25 k-points, cell with vacuum, 4 steps): 6 to 9 s each on 4 vCPUs (AMD EPYC).", "r²SCAN+rVV10 single point with band energies, 4 runs (10 atoms, 25 k-points, bands at 30 k-points, cell with vacuum): 10 to 11 s each on 4 vCPUs (AMD EPYC), summing to 42 s.", "r²SCAN+rVV10 single point with band energies, 2 runs (10 atoms, 25 k-points, bands at 51 k-points, cell with vacuum): 5 to 7 s each on 16 vCPUs (AMD EPYC).", "HSE06 single point with band energies, 2 runs (10 atoms, bands at 2 k-points): 11 s (16 k-points, cell with vacuum) and 15 s (81 k-points) on 16 vCPUs (AMD EPYC).", "r²SCAN+rVV10+SOC single point with band energies (10 atoms, 48 k-points, bands at 12 k-points): 10 s on 16 vCPUs (AMD EPYC).", "Together these used 19 vCPU-minutes."]}}